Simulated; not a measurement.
{"formula": "SrCoGe2O6", "space_group": "C2/c", "property": "infrared spectrum", "method": {"name": "r²SCAN+U (U = 2.3 eV on Co), from the harmonic vibrations at Γ and the Born charges, with those charges from Berry phases, and with the electronic permittivity in HSE06", "program": "dft", "known_error": "In our tests of r²SCAN on 200 measured infrared and Raman lines of 41 crystals, half of the frequencies were within 1.6% and nine in ten within 7%, soft ones worst, but no intensity was compared with a measurement; none of those tests was on a magnet."}, "notes": ["In our tests HSE06's electronic permittivity was 5% below the measured one in MnO, and 7 to 25% below PBEsol+U's in four oxides.", "By symmetry, the optical modes are 14Ag + 16Bg, seen in Raman spectra alone; and 13Au + 14Bu, seen in infrared spectra alone.", "Only a few kinds of bond are examined in naming a mode's motion, so it may also stretch others.", "The lines are at their harmonic, transverse frequencies. Stability away from Γ wasn't calculated. Intensities are areas, averaged over directions and for a mole of the formula as it's written. A relative one has the largest as 100, and is null where symmetry forbids the line. Brackets give the direction of the field that is absorbed. Only the main shares of the kinetic energy are given.", "The remaining notes are on the crystal's structure and ground state.", "In our tests on oxides, the gap in r²SCAN with a U missed measured ones by 0.5 eV on average, and was about as often too wide as too narrow.", "r²SCAN+U can choose the wrong magnetic order, or give one to a crystal that really has none."], "values": {"infrared_active_lines": 27, "strongest_line_cm-1": 760, "its_intensity_km_per_mol": 1014, "total_intensity_km_per_mol": 5748, "highest_polar_longitudinal_frequency_cm-1": 862, "lines": [{"frequency_cm-1": 73, "symmetry": "Bg", "relative_intensity": null, "raman_active": true, "kinetic_energy": "Sr 57%, Ge 31%"}, {"frequency_cm-1": 88, "symmetry": "Bu (⊥ b)", "relative_intensity": 6, "raman_active": false, "kinetic_energy": "Sr 53%, O 24%, Co 16%"}, {"frequency_cm-1": 104, "symmetry": "Ag", "relative_intensity": null, "raman_active": true, "kinetic_energy": "Ge 77%, O 22%"}, {"frequency_cm-1": 117, "symmetry": "Ag", "relative_intensity": null, "raman_active": true, "kinetic_energy": "Sr 61%, Ge 26%"}, {"frequency_cm-1": 122, "symmetry": "Bg", "relative_intensity": null, "raman_active": true, "kinetic_energy": "Sr 60%, O 25%, Ge 15%"}, {"frequency_cm-1": 131, "symmetry": "Bg", "relative_intensity": null, "raman_active": true, "kinetic_energy": "Sr 45%, Ge 26%, O 25%"}, {"frequency_cm-1": 142, "symmetry": "Bg", "relative_intensity": null, "raman_active": true, "kinetic_energy": "Co 71%"}, {"frequency_cm-1": 145, "symmetry": "Au (∥ b)", "relative_intensity": 0, "raman_active": false, "kinetic_energy": "Co 30%, O 28%, Ge 28%"}, {"frequency_cm-1": 146, "symmetry": "Bu (⊥ b)", "relative_intensity": 0, "raman_active": false, "kinetic_energy": "Ge 38%, Co 27%, O 19%"}, {"frequency_cm-1": 162, "symmetry": "Au (∥ b)", "relative_intensity": 6, "raman_active": false, "kinetic_energy": "Sr 51%, Ge 27%, O 16%"}, {"frequency_cm-1": 164, "symmetry": "Ag", "relative_intensity": null, "raman_active": true, "kinetic_energy": "Co 51%, Ge 29%"}, {"frequency_cm-1": 172, "symmetry": "Bu (⊥ b)", "relative_intensity": 5, "raman_active": false, "kinetic_energy": "Sr 57%, Co 28%"}, {"frequency_cm-1": 179, "symmetry": "Ag", "relative_intensity": null, "raman_active": true, "kinetic_energy": "O 72%"}, {"frequency_cm-1": 198, "symmetry": "Bg", "relative_intensity": null, "raman_active": true, "kinetic_energy": "Co 44%, Ge 36%"}, {"frequency_cm-1": 204, "symmetry": "Bu (⊥ b)", "relative_intensity": 28, "raman_active": false, "kinetic_energy": "O 45%, Ge 28%, Co 22%"}, {"frequency_cm-1": 224, "symmetry": "Bu (⊥ b)", "relative_intensity": 0, "raman_active": false, "kinetic_energy": "O 53%, Ge 22%, Co 16%"}, {"frequency_cm-1": 225, "symmetry": "Au (∥ b)", "relative_intensity": 0, "raman_active": false, "kinetic_energy": "Co 37%, O 35%, Ge 20%"}, {"frequency_cm-1": 228, "symmetry": "Ag", "relative_intensity": null, "raman_active": true, "kinetic_energy": "O 46%, Ge 18%, Co 18%"}, {"frequency_cm-1": 234, "symmetry": "Bg", "relative_intensity": null, "raman_active": true, "kinetic_energy": "O 40%, Co 39%"}, {"frequency_cm-1": 237, "symmetry": "Bu (⊥ b)", "relative_intensity": 2, "raman_active": false, "kinetic_energy": "O 60%, Ge 17%"}, {"frequency_cm-1": 245, "symmetry": "Au (∥ b)", "relative_intensity": 0, "raman_active": false, "kinetic_energy": "Ge 50%, O 47%"}, {"frequency_cm-1": 256, "symmetry": "Bg", "relative_intensity": null, "raman_active": true, "kinetic_energy": "Ge 49%, O 37%"}, {"frequency_cm-1": 259, "symmetry": "Ag", "relative_intensity": null, "raman_active": true, "kinetic_energy": "Ge 52%, O 25%, Co 18%"}, {"frequency_cm-1": 269, "symmetry": "Bu (⊥ b)", "relative_intensity": 21, "raman_active": false, "kinetic_energy": "O 52%, Co 24%, Ge 21%"}, {"frequency_cm-1": 269, "symmetry": "Bg", "relative_intensity": null, "raman_active": true, "kinetic_energy": "O 76%, Ge 15%"}, {"frequency_cm-1": 272, "symmetry": "Au (∥ b)", "relative_intensity": 13, "raman_active": false, "kinetic_energy": "O 61%, Ge 36%"}, {"frequency_cm-1": 278, "symmetry": "Ag", "relative_intensity": null, "raman_active": true, "kinetic_energy": "O 96%"}, {"frequency_cm-1": 305, "symmetry": "Bg", "relative_intensity": null, "raman_active": true, "kinetic_energy": "O 68%, Co 22%"}, {"frequency_cm-1": 311, "symmetry": "Au (∥ b)", "relative_intensity": 9, "raman_active": false, "kinetic_energy": "O 85%"}, {"frequency_cm-1": 312, "symmetry": "Bu (⊥ b)", "relative_intensity": 61, "raman_active": false, "kinetic_energy": "O 82%"}, {"frequency_cm-1": 324, "symmetry": "Ag", "relative_intensity": null, "raman_active": true, "kinetic_energy": "O 94%"}, {"frequency_cm-1": 342, "symmetry": "Bg", "relative_intensity": null, "raman_active": true, "kinetic_energy": "O 85%"}, {"frequency_cm-1": 360, "symmetry": "Bu (⊥ b)", "relative_intensity": 32, "raman_active": false, "kinetic_energy": "O 82%"}, {"frequency_cm-1": 370, "symmetry": "Au (∥ b)", "relative_intensity": 56, "raman_active": false, "kinetic_energy": "O 82%, Ge 15%"}, {"frequency_cm-1": 384, "symmetry": "Bu (⊥ b)", "relative_intensity": 10, "raman_active": false, "kinetic_energy": "O 87%"}, {"frequency_cm-1": 392, "symmetry": "Ag", "relative_intensity": null, "raman_active": true, "kinetic_energy": "O 87%"}, {"frequency_cm-1": 394, "symmetry": "Au (∥ b)", "relative_intensity": 3, "raman_active": false, "kinetic_energy": "O 89%"}, {"frequency_cm-1": 400, "symmetry": "Ag", "relative_intensity": null, "raman_active": true, "kinetic_energy": "O 88%"}, {"frequency_cm-1": 404, "symmetry": "Bg", "relative_intensity": null, "raman_active": true, "kinetic_energy": "O 80%, Ge 17%"}, {"frequency_cm-1": 430, "symmetry": "Au (∥ b)", "relative_intensity": 12, "raman_active": false, "kinetic_energy": "O 80%, Ge 20%"}, {"frequency_cm-1": 437, "symmetry": "Bg", "relative_intensity": null, "raman_active": true, "kinetic_energy": "O 91%"}, {"frequency_cm-1": 472, "symmetry": "Au (∥ b)", "relative_intensity": 0, "raman_active": false, "kinetic_energy": "O 84%, Ge 15%"}, {"frequency_cm-1": 492, "symmetry": "Bu (⊥ b)", "relative_intensity": 28, "raman_active": false, "kinetic_energy": "O 74%, Ge 24%"}, {"frequency_cm-1": 492, "symmetry": "Bg", "relative_intensity": null, "raman_active": true, "kinetic_energy": "O 71%, Ge 29%"}, {"frequency_cm-1": 532, "symmetry": "Ag", "relative_intensity": null, "raman_active": true, "kinetic_energy": "O 81%, Ge 18%"}, {"frequency_cm-1": 702, "symmetry": "Bu (⊥ b)", "relative_intensity": 80, "raman_active": false, "kinetic_energy": "O 92%", "motion": "stretches Ge–O"}, {"frequency_cm-1": 703, "symmetry": "Ag", "relative_intensity": null, "raman_active": true, "kinetic_energy": "O 92%", "motion": "stretches Ge–O"}, {"frequency_cm-1": 739, "symmetry": "Bg", "relative_intensity": null, "raman_active": true, "kinetic_energy": "O 87%", "motion": "stretches Ge–O"}, {"frequency_cm-1": 743, "symmetry": "Au (∥ b)", "relative_intensity": 35, "raman_active": false, "kinetic_energy": "O 89%", "motion": "stretches Ge–O"}, {"frequency_cm-1": 760, "symmetry": "Bu (⊥ b)", "relative_intensity": 100, "raman_active": false, "kinetic_energy": "O 80%, Ge 20%", "motion": "stretches Ge–O"}, {"frequency_cm-1": 784, "symmetry": "Ag", "relative_intensity": null, "raman_active": true, "kinetic_energy": "O 82%, Ge 18%", "motion": "stretches Ge–O"}, {"frequency_cm-1": 790, "symmetry": "Bg", "relative_intensity": null, "raman_active": true, "kinetic_energy": "O 81%, Ge 19%", "motion": "stretches Ge–O"}, {"frequency_cm-1": 800, "symmetry": "Au (∥ b)", "relative_intensity": 50, "raman_active": false, "kinetic_energy": "O 83%, Ge 17%", "motion": "stretches Ge–O"}, {"frequency_cm-1": 802, "symmetry": "Bu (⊥ b)", "relative_intensity": 7, "raman_active": false, "kinetic_energy": "O 88%", "motion": "stretches Ge–O"}, {"frequency_cm-1": 825, "symmetry": "Ag", "relative_intensity": null, "raman_active": true, "kinetic_energy": "O 89%", "motion": "stretches Ge–O"}, {"frequency_cm-1": 828, "symmetry": "Au (∥ b)", "relative_intensity": 0, "raman_active": false, "kinetic_energy": "O 96%", "motion": "stretches Ge–O"}, {"frequency_cm-1": 829, "symmetry": "Bg", "relative_intensity": null, "raman_active": true, "kinetic_energy": "O 97%", "motion": "stretches Ge–O"}]}, "structure": {"cell": {"a": 10.264, "b": 9.273, "c": 5.501, "beta": 105.53}, "sites": [["Sr", "4e", 0, 0.1947, 0.25], ["Co", "4e", 0, 0.5917, 0.25], ["Ge", "8f", 0.2188, 0.0961, 0.789], ["O", "8f", 0.1071, 0.4161, 0.1325], ["O", "8f", 0.1452, 0.0201, 0.0206], ["O", "8f", 0.1444, 0.2597, 0.6896]], "relaxed_in": "r²SCAN+U (U = 2.3 eV on Co)", "starting_structure": "a calculated one from the Materials Cloud three-dimensional crystals database, as copied in the data set Massive Atomic Diversity"}, "ground_state": {"method": "r²SCAN+U", "program": "dft", "energy_above_hull_meV_per_atom": 0, "magnetic_order": "antiferromagnetic"}, "notes_on_the_results": {"notes": ["The Born charges, as means over directions and each element's atoms, are 2.52 for Sr, 2.34 for Co, 3.33 for Ge and −1.92 for O. A line's dipole needn't follow from the mean Born charges, since their principal values run from −3.02 to −1.35 for O."]}, "run_times": {"this_property": ["r²SCAN+U finite-difference Γ-point phonons with their ground state (40 atoms, 45 k-points, spin-polarised): 2.6 h on 16 vCPUs (AMD EPYC).", "r²SCAN+U single point with Berry-phase polarisation, 31 runs (40 atoms, 72 k-points, spin-polarised): 6.1 to 15 min each on 16 vCPUs, summing to 5.2 h.", "HSE06 single point (40 atoms, 12 k-points, spin-polarised): 15 min on 16 vCPUs (Intel Xeon).", "HSE06 DFPT permittivity and Born charges with their ground state (40 atoms, 12 k-points, spin-polarised): 50 min on 32 vCPUs (AMD EPYC).", "Together these used 155 vCPU-hours."]}}